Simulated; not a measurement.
{"formula": "GdYO2S", "space_group": "P3m1", "property": "Bader charges", "method": {"name": "r²SCAN, with Bader's analysis of the density", "program": "our DFT code", "known_error": "In our tests on over 100 crystals, our DFT code's and VASP's mean charges of an element differed by 0.01 e in the median, and by about 0.3 e at most, in perchlorates, where our DFT code's match a calculation with all the electrons."}, "notes": ["A Bader charge is not an oxidation state: in a salt it's usually smaller, and in an alloy it also counts how the atoms share the space.", "Our own script averages the atoms' charges, and gives any maximum of the density on a bond between two like atoms of a non-metal or metalloid to those atoms.", "The remaining notes are on the crystal's structure and ground state.", "The gap in r²SCAN is typically 20 to 30% too narrow, by our tests.", "r²SCAN can choose the wrong magnetic order, or give one to a crystal that really has none."], "structure": {"cell": {"a": 3.824, "c": 6.634}, "sites": [["Gd", "1a", 0, 0, 0], ["Y", "1b", "1/3", "2/3", 0.4353], ["O", "1a", 0, 0, 0.3495], ["O", "1b", "1/3", "2/3", 0.0916], ["S", "1c", "2/3", "1/3", 0.7151]], "relaxed_in": "r²SCAN", "starting_structure": "a calculated one from the Open Quantum Materials Database"}, "values": {"mean_charges_e": {"Gd": 2.07, "Y": 2.17, "O": -1.41, "S": -1.41}, "mean_basin_volumes_Å3": {"Gd": 15.1, "Y": 13.1, "O": 14.4, "S": 27.0}}, "ground_state": {"method": "r²SCAN", "program": "our DFT code", "energy_above_hull_meV_per_atom": 2, "magnetic_order": "antiferromagnetic"}, "run_times": {"this_property": ["Our DFT code, r²SCAN single point with Bader charges (20 atoms, 144 k-points, spin-polarised): 75 s on 16 vCPUs (Intel Xeon)."]}}